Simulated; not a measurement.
{"material": "amorphous SiO₂/largely crystalline HfO₂ with an oxide layer of 50% Tm and 50% Zr", "family": "dipole layers between amorphous silica and largely crystalline hafnia", "design": {"dopant": "Tm", "codopant": "Zr", "share": 50}, "added_cations_1e14_per_cm2": {"Tm": 3.63, "Zr": 3.63}, "method": "Learned potentials made this structure. NEP89 quenched the two films, and PET-MAD relaxed them, and then, with every mass set to 25 u, melted the middle of the stack at 5000 K, held it at 3200 K for 4.5 ps, cooled it to 1400 K in 9 ps and then to 100 K, and relaxed it. r²SCAN in our DFT code at 500 eV (PAW, Γ point, dipole correction) then relaxed it for up to 12 steps, towards 0.12 eV/Å. Atoms tagged 0 stayed where the potentials put them, and those tagged 2 moved as one body. The undoped stacks' and crystalline oxides' values were calculated beforehand in our DFT code, with the same PAW files. A threshold shift is the vacuum step of a blank, which is the same stack with a layer of HfO₂, less this stack's. The learned potential is poor for open 4f shells, so it melted Lu in place of Tm, and only the DFT relaxation tells the two apart. There Tm is trivalent, with its 4f electrons held in the core, so their levels are left out of the gap.", "check_against_measurements": "This method missed its check: for six elements, differences between mean shifts were 0.32 V off, where 0.25 was allowed and predicting no change gives 0.44. That supports a large change's direction, and not its size. The other quantities are unchecked. No measured shift was compared for Tm. No measured shift was compared for Zr.", "limits": "There is no silicon channel, gate metal or fixed charge, and the layer was put at the interface by hand. The potentials have no explicit long-range electrostatics. PET-MAD's energies favour large dipoles more than r²SCAN's do, so it probably exaggerates differences between layers. The slab's free faces can set its gap. The melt's height is fixed by an assumed volume for each oxide, which the added thickness mostly repeats.", "note": "This is one small glass. Its step scatters from glass to glass by 0.6 to 1.2 V, depending on the layer, so only the mean of many is a prediction. A state's shares are as our DFT code divides it among the atoms, and another division would give other shares.", "caution": "Some of these results are doubtful; see the notes after them.", "zero_of_the_shifts": "The blank only adds HfO₂ to HfO₂, which should shift nothing, yet its vacuum step lies 0.26 ± 0.05 V from that of the stack with no layer, for an unknown cause. So the zero of these shifts is unsure by about that much, and those from the blank were mostly more negative than the measured ones. This layer's mean shift is negative from the blank and positive from the stack with no layer, so the calculation doesn't show which way it moves a threshold.", "threshold_shift_of_all_cells_V": {"mean": -0.135, "standard_error": 0.071, "cells": 128, "mean_from_the_stack_with_no_layer": 0.13}, "r2SCAN": {"vacuum_step_hafnia_less_silica_eV": -2.195, "slab_gap_eV": 3.376, "highest_filled_state_shares": {"O": 0.95, "Si": 0.04, "Hf": 0.0, "Zr": 0.0, "Tm": 0.01}, "lowest_empty_state_shares": {"O": 0.37, "Si": 0.0, "Hf": 0.41, "Zr": 0.22, "Tm": 0.0}, "threshold_shift_V": 0.373, "largest_force_left_eV_per_angstrom": 0.039, "dopants": {"Tm": {"effective_coordination_number": 4.96, "oxygen_bond_angstrom": 2.205, "share_of_its_oxygens_on_Si": 0.78, "share_of_its_oxygens_on_Hf": 0.33}, "Zr": {"effective_coordination_number": 4.99, "oxygen_bond_angstrom": 2.083, "share_of_its_oxygens_on_Si": 0.37, "share_of_its_oxygens_on_Hf": 0.74}}, "Si_O_Si_bridges": 36, "oxygens_on_one_Si": 24, "O_O_bonds": 0}, "structure_from_the_learned_potentials": {"cell_angstrom": [10.5, 10.5, 29.0], "elements": "O O Si O O O O O O Si Si Si Si O O Si O Si O O O Si Si O O Si O O Si O O O O Si O Si Si O O Si O O O O O O O O Si O O O Si O O O O Si Si Si Si O Si Si O O O O O Si O O Hf O O Hf O Hf Hf O O O Hf Hf O O Hf O Hf O Hf O O O Hf O Hf O O O O O Hf O O O O O O O O O O O O O O O O Hf O O Hf Hf O O O Hf O O Hf Hf O O O Hf O O Hf Hf O Hf Hf Hf O O Zr O Zr Tm O O O O Zr O O O Tm Zr Tm O Tm O O O", "tags": "1100100101001000111011101110101010011110011010010110010101100001001110102121212121212111222222121111122122221112111121111112112222112222122121221111111111111111111111", "positions_angstrom": [[9.747, 5.454, 11.348], [4.497, 8.54, 9.81], [0.344, 5.976, 6.115], [9.718, 9.804, 5.304], [2.898, 4.436, 9.525], [4.152, 6.838, 7.802], [7.251, 0.693, 5.188], [8.092, 5.504, 9.13], [0.529, 8.757, 7.423], [4.527, 8.563, 11.439], [0.458, 9.596, 8.795], [3.5, 6.407, 6.375], [5.568, 5.695, 11.559], [6.832, 5.11, 6.665], [0.654, 3.058, 7.847], [5.507, 4.121, 6.534], [7.101, 10.441, 9.641], [10.298, 8.915, 15.746], [7.185, 5.928, 11.668], [6.113, 8.684, 7.808], [0.71, 2.619, 10.463], [4.428, 4.022, 9.442], [8.281, 5.134, 10.719], [4.323, 5.068, 5.918], [1.224, 5.691, 17.851], [1.632, 8.31, 11.313], [4.85, 5.404, 18.348], [5.189, 3.599, 8.042], [0.182, 2.075, 9.09], [5.562, 2.706, 5.662], [4.959, 4.471, 12.502], [8.28, 10.356, 7.392], [8.775, 0.567, 11.623], [6.818, 10.139, 8.075], [4.544, 0.043, 5.272], [2.157, 2.287, 13.615], [4.754, 2.887, 12.129], [3.118, 3.427, 20.084], [9.56, 9.51, 9.644], [5.759, 1.071, 5.825], [3.595, 9.379, 7.422], [6.083, 2.133, 12.696], [4.618, 2.763, 10.531], [9.48, 6.137, 7.045], [1.064, 1.122, 13.48], [8.721, 3.647, 7.396], [3.735, 7.748, 5.413], [1.573, 6.698, 11.551], [0.486, 8.895, 5.788], [9.084, 1.692, 9.324], [9.633, 8.327, 14.379], [1.92, 6.02, 6.593], [4.563, 8.34, 8.226], [7.892, 3.566, 10.95], [1.916, 9.595, 5.344], [5.335, 5.255, 10.029], [0.292, 7.362, 5.219], [4.707, 5.676, 16.705], [9.183, 3.79, 14.996], [8.717, 0.44, 5.92], [3.476, 9.358, 5.794], [0.119, 4.393, 5.637], [10.071, 3.192, 6.631], [8.643, 0.289, 9.999], [9.642, 1.796, 5.918], [0.574, 0.648, 8.419], [5.541, 9.597, 12.074], [1.518, 8.873, 9.785], [0.115, 3.623, 15.809], [8.234, 5.179, 7.532], [7.678, 0.498, 14.109], [5.866, 0.78, 7.421], [6.596, 5.972, 22.285], [8.444, 4.891, 17.611], [4.848, 7.086, 21.994], [8.012, 2.279, 12.369], [6.595, 4.599, 23.757], [1.522, 4.428, 19.528], [1.349, 3.309, 23.385], [2.549, 2.465, 15.246], [3.098, 4.6, 23.756], [4.334, 9.377, 15.04], [8.348, 8.559, 23.381], [4.043, 2.087, 16.658], [1.35, 9.814, 21.798], [1.922, 3.291, 17.773], [4.982, 3.822, 19.73], [5.669, 1.416, 15.792], [3.096, 5.972, 22.283], [3.097, 9.849, 23.757], [10.098, 0.726, 22.281], [10.097, 4.602, 23.758], [3.098, 2.159, 23.812], [6.598, 7.408, 23.81], [4.847, 10.427, 19.103], [1.349, 4.563, 21.801], [3.258, 8.813, 16.486], [10.222, 5.897, 20.091], [4.149, 4.238, 16.195], [1.729, 8.476, 18.58], [3.151, 0.251, 20.096], [8.346, 4.564, 21.802], [8.348, 3.308, 23.385], [7.217, 9.877, 17.624], [10.098, 2.16, 23.809], [3.097, 7.408, 23.808], [4.848, 1.837, 21.995], [10.098, 7.411, 23.809], [1.152, 5.927, 14.687], [10.044, 0.825, 20.244], [6.396, 5.878, 20.216], [8.346, 9.813, 21.797], [4.942, 2.155, 18.548], [7.101, 3.482, 19.699], [9.929, 8.9, 19.607], [8.732, 1.507, 17.89], [8.347, 7.088, 21.994], [3.082, 6.119, 20.185], [9.654, 10.422, 15.814], [7.682, 0.853, 16.116], [1.046, 0.664, 17.941], [6.127, 6.282, 16.249], [8.441, 1.984, 19.738], [6.597, 0.723, 22.284], [10.136, 3.358, 19.262], [9.283, 3.252, 13.478], [10.097, 9.852, 23.751], [1.349, 8.559, 23.381], [4.847, 9.81, 21.8], [1.349, 1.84, 21.994], [7.879, 9.205, 19.377], [0.155, 7.312, 18.6], [4.848, 4.561, 21.799], [6.598, 2.158, 23.811], [6.598, 9.85, 23.756], [4.848, 8.556, 23.383], [6.855, 0.634, 20.041], [8.347, 1.839, 21.993], [3.097, 0.723, 22.285], [1.188, 10.131, 19.593], [1.347, 7.088, 21.992], [4.787, 7.095, 19.667], [10.097, 5.974, 22.285], [4.848, 3.308, 23.383], [3.706, 1.91, 12.984], [3.007, 8.925, 11.911], [8.271, 5.244, 19.558], [8.197, 7.173, 18.674], [0.152, 2.284, 17.45], [1.421, 4.512, 11.014], [8.809, 5.392, 14.941], [4.831, 7.048, 11.967], [8.191, 2.777, 15.753], [1.398, 8.963, 15.771], [8.085, 6.425, 16.535], [4.371, 8.491, 18.302], [6.117, 8.624, 19.986], [0.355, 8.765, 12.219], [5.384, 0.216, 13.768], [1.916, 4.83, 16.012], [9.941, 10.325, 13.348], [3.734, 0.205, 17.376], [10.455, 6.705, 13.104], [1.873, 3.708, 12.921], [9.755, 7.796, 16.828], [3.456, 6.656, 16.379]]}, "structure_after_r2SCAN": {"cell_angstrom": [10.5, 10.5, 29.0], "elements": "O O Si O O O O O O Si Si Si Si O O Si O Si O O O Si Si O O Si O O Si O O O O Si O Si Si O O Si O O O O O O O O Si O O O Si O O O O Si Si Si Si O Si Si O O O O O Si O O Hf O O Hf O Hf Hf O O O Hf Hf O O Hf O Hf O Hf O O O Hf O Hf O O O O O Hf O O O O O O O O O O O O O O O O Hf O O Hf Hf O O O Hf O O Hf Hf O O O Hf O O Hf Hf O Hf Hf Hf O O Zr O Zr Tm O O O O Zr O O O Tm Zr Tm O Tm O O O", "tags": "1100100101001000111011101110101010011110011010010110010101100001001110102121212121212111222222121111122122221112111121111112112222112222122121221111111111111111111111", "positions_angstrom": [[9.773, 5.577, 11.28], [4.517, 8.543, 9.813], [0.344, 5.976, 6.115], [9.718, 9.804, 5.304], [2.881, 4.54, 9.394], [4.152, 6.838, 7.802], [7.251, 0.693, 5.188], [8.082, 5.601, 9.096], [0.529, 8.757, 7.423], [4.579, 8.613, 11.434], [0.458, 9.596, 8.795], [3.5, 6.407, 6.375], [5.602, 5.776, 11.527], [6.832, 5.11, 6.665], [0.654, 3.058, 7.847], [5.507, 4.121, 6.534], [7.109, 10.438, 9.642], [10.394, 9.135, 15.65], [7.212, 6.046, 11.614], [6.113, 8.684, 7.808], [0.695, 2.666, 10.452], [4.406, 4.107, 9.388], [8.305, 5.252, 10.671], [4.323, 5.068, 5.918], [1.37, 6.161, 17.787], [1.705, 8.41, 11.303], [4.98, 5.818, 18.23], [5.189, 3.599, 8.042], [0.184, 2.078, 9.083], [5.562, 2.706, 5.662], [5.064, 4.54, 12.491], [8.28, 10.356, 7.392], [8.839, 0.593, 11.577], [6.818, 10.139, 8.075], [4.544, 0.043, 5.272], [2.274, 2.499, 13.586], [4.806, 2.989, 12.058], [3.175, 3.881, 19.899], [9.56, 9.485, 9.633], [5.759, 1.071, 5.825], [3.595, 9.379, 7.422], [6.163, 2.196, 12.475], [4.53, 2.867, 10.491], [9.48, 6.137, 7.045], [1.166, 1.345, 13.492], [8.721, 3.647, 7.396], [3.735, 7.748, 5.413], [1.604, 6.804, 11.522], [0.486, 8.895, 5.788], [9.081, 1.695, 9.307], [9.615, 8.473, 14.367], [1.92, 6.02, 6.593], [4.563, 8.34, 8.226], [7.938, 3.682, 10.868], [1.916, 9.595, 5.344], [5.312, 5.324, 10.013], [0.292, 7.362, 5.219], [4.846, 6.05, 16.588], [9.385, 4.034, 14.823], [8.717, 0.44, 5.92], [3.476, 9.358, 5.794], [0.119, 4.393, 5.637], [10.071, 3.192, 6.631], [8.656, 0.279, 9.967], [9.642, 1.796, 5.918], [0.574, 0.648, 8.419], [5.614, 9.64, 12.056], [1.563, 8.945, 9.777], [0.344, 3.996, 15.566], [8.234, 5.179, 7.532], [7.807, 0.786, 14.02], [5.866, 0.78, 7.421], [6.667, 6.396, 22.154], [8.573, 5.289, 17.412], [4.918, 7.51, 21.863], [8.094, 2.355, 12.231], [6.666, 5.024, 23.626], [1.534, 4.822, 19.385], [1.42, 3.733, 23.254], [2.712, 2.752, 15.177], [3.169, 5.024, 23.625], [4.469, 9.668, 15.021], [8.418, 8.983, 23.25], [4.222, 2.421, 16.507], [1.421, 10.238, 21.667], [1.82, 3.735, 17.66], [5.052, 4.231, 19.598], [5.857, 1.757, 15.666], [3.167, 6.396, 22.152], [3.168, 10.274, 23.626], [10.168, 1.15, 22.15], [10.168, 5.026, 23.627], [3.168, 2.583, 23.681], [6.668, 7.833, 23.679], [4.923, 10.834, 19.006], [1.42, 4.988, 21.67], [3.315, 9.174, 16.422], [10.301, 6.309, 19.985], [4.267, 4.601, 16.125], [1.813, 8.978, 18.416], [3.208, 0.713, 19.97], [8.416, 4.988, 21.671], [8.418, 3.732, 23.254], [7.211, 10.186, 17.472], [10.168, 2.585, 23.678], [3.167, 7.832, 23.677], [4.918, 2.261, 21.864], [10.168, 7.836, 23.678], [1.267, 6.306, 14.636], [10.16, 1.314, 20.137], [6.496, 6.288, 20.099], [8.416, 10.238, 21.666], [5.022, 2.555, 18.433], [7.165, 3.902, 19.516], [10.016, 9.367, 19.476], [8.768, 1.692, 17.878], [8.418, 7.512, 21.862], [3.168, 6.562, 20.068], [9.704, 10.609, 15.723], [7.817, 1.091, 16.043], [1.032, 1.151, 17.76], [6.273, 6.613, 16.092], [8.487, 2.386, 19.644], [6.668, 1.147, 22.154], [10.046, 3.824, 19.121], [9.31, 3.377, 13.367], [10.167, 10.276, 23.62], [1.419, 8.983, 23.25], [4.918, 10.234, 21.669], [1.42, 2.264, 21.863], [7.954, 9.57, 19.216], [0.285, 7.752, 18.56], [4.919, 4.986, 21.668], [6.669, 2.583, 23.68], [6.669, 10.274, 23.625], [4.919, 8.98, 23.252], [6.884, 1.05, 19.933], [8.418, 2.264, 21.862], [3.168, 1.147, 22.154], [1.257, 10.642, 19.408], [1.418, 7.513, 21.862], [4.879, 7.501, 19.553], [10.167, 6.398, 22.154], [4.919, 3.732, 23.252], [3.802, 2.036, 12.972], [3.074, 9.018, 11.906], [8.36, 5.633, 19.378], [8.283, 7.567, 18.55], [0.054, 2.739, 17.263], [1.421, 4.615, 10.903], [8.909, 5.602, 14.726], [4.852, 7.104, 11.992], [8.669, 2.977, 15.838], [1.481, 9.262, 15.576], [8.245, 6.774, 16.278], [4.43, 8.902, 18.23], [6.211, 9.031, 19.88], [0.452, 8.909, 12.226], [5.526, 0.391, 13.666], [2.056, 5.237, 15.962], [10.069, 10.52, 13.301], [3.819, 0.593, 17.27], [10.472, 6.868, 13.039], [1.977, 3.88, 12.822], [9.917, 8.066, 16.78], [3.593, 7.034, 16.295]]}, "notes_on_the_results": {"known_limit": "Where our DFT code holds a lanthanide's 4f shell in the core, it uses pslibrary's PAW files with an added f projector. That projector was set by agreement with VASP, so a repeat in VASP isn't wholly independent. "}, "run_times": ["melt and quench of 2 cells with the learned potential PET-MAD, 64 runs (166 atoms): 2,627 to 6,850 s each on 4 vCPUs (AMD EPYC, Intel Xeon).", "r²SCAN relaxation in our DFT code, 128 runs (166 atoms): 137 to 1,995 s each on 16 vCPUs (AMD EPYC, Intel Xeon).", "HSE06 single point in our DFT code, 4 runs (166 atoms): 693 to 1,357 s each on 16 vCPUs (AMD EPYC, Intel Xeon)."]}